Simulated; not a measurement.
{"formula": "FeCoRh4", "space_group": "P4/mmm", "property": "electric field gradients and quadrupole couplings", "method": {"name": "r²SCAN", "program": "dft", "known_error": "In our tests on 74 crystals, none a known magnet or with a U, 83 quadrupole couplings lay typically 10% from the measured ones, but small ones can be far off, and in four salts with nearly degenerate d orbitals Fe's Mössbauer splittings were mostly 1.6 to 3 times too large."}, "notes": ["The gradients are for atoms at rest. Vzz is the tensor's principal value of largest size. A coupling is the size of eQVzz/h, for the isotope's tabulated quadrupole moment Q (Stone, IAEA, INDC(NDS)-0833, 2021). A site's number counts its element's sites in the structure's order.", "The remaining notes are on the crystal's structure and ground state.", "r²SCAN puts the magnetic metals Cr, Fe and Co too low in energy beside many of their compounds, so one that has been made can seem unstable, most of all where that element is among its competing phases.", "r²SCAN can give a metal moments that are too large, or that the real one lacks, and can choose the wrong order."], "caution": "Some of these results are doubtful; see the notes after them.", "values": {"sites": {"Fe": {"Vzz_1e21_V_per_m2": -2.28, "asymmetry": 0.0}, "Co": {"Vzz_1e21_V_per_m2": 2.5, "asymmetry": 0.29, "Vzz_axis": "along c", "isotope": "59Co", "quadrupole_coupling_size_MHz": 25.4, "highest_NQR_line_MHz": 5.39}, "Rh1": {"Vzz_1e21_V_per_m2": 0.72, "asymmetry": 0.0}, "Rh2": {"Vzz_1e21_V_per_m2": 1.14, "asymmetry": 0.04}}}, "structure": {"cell": {"a": 2.701, "c": 10.809}, "sites": [["Fe", "1a", 0, 0, 0], ["Co", "1d", 0.5, 0.5, 0.5], ["Rh", "2g", 0, 0, 0.3406], ["Rh", "2h", 0.5, 0.5, 0.1608]], "relaxed_in": "r²SCAN", "starting_structure": "a calculated one from the Alexandria database"}, "ground_state": {"method": "r²SCAN", "program": "dft", "energy_above_hull_meV_per_atom": 74, "magnetic_order": "antiferromagnetic"}, "notes_on_the_results": {"notes": ["By Löwdin's projections, Co's d orbitals hold 7.57 electrons, and dxy + dx²−y² − (dxz + dyz)/2 − dz² is +0.12, with z along the axis of Vzz. These counts move charge from anions to cations, so they compare only between sites with like neighbours, and to about 0.03 electron. A positive imbalance makes Vzz more positive, but uneven p orbitals, which aren't counted, often outweigh it.", "At Fe, Rh1 and Rh2, a coarser mesh of k-points may change the gradient by up to a quarter, or by 0.04 × 10²¹ V/m² where it is small.", "The gradients are those of the magnetic state, whose order, uneven filling of the orbitals or slight distortion can give a site a gradient or an asymmetry that the structure's symmetry forbids. Where it makes a site's atoms differ, the largest is given. Vzz runs from 0.00 to +0.72 at Rh1. An NQR line leaves out the hyperfine field of that order, which would split it.", "The remaining notes are on the crystal's structure and ground state.", "The ground state leaves out spin–orbit coupling, which is strong on Rh, and can change or remove the moments, and with them the order and any gap."]}, "run_times": {"this_property": ["r²SCAN single point with electric field gradients, 2 runs (24 atoms, spin-polarised): 82 s (324 k-points) and 1.9 min (576 k-points) on 16 vCPUs (Intel Xeon).", "r²SCAN single point (24 atoms, 324 k-points, spin-polarised): 1.8 min on 16 vCPUs (Intel Xeon).", "Together these used 80 vCPU-minutes."]}}